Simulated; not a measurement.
{"formula": "CeB6", "space_group": "Pm-3m", "property": "relaxed structure and ground state", "method": {"name": "PBE0", "program": "dft", "in_general": "The crystal is relaxed with density functional theory in a plane-wave PAW code, using PBE0, a hybrid functional with a quarter of exact exchange, with spin. DFT starts from a learned potential's guess (PET-MAD or PET-OMat) where that lies near the starting structure, and from the starting structure too where the guess goes far. A few collinear magnetic orders are tried wherever a moment survives, and the relaxation keeps the starting symmetry unless such an order lowers it. All this is at 0 K, for perfectly ordered crystals, without zero-point energy, spin–orbit coupling, a Hubbard U or long-range dispersion forces. Here r²SCAN relaxes each crystal first and searches its magnetic orders. PBE0 then relaxes it again on a coarser k-mesh, and its energy is corrected to the usual mesh by the change that r²SCAN shows between the two. In HSE06, where we tested it, that leaves an error of about 2 meV per atom in an insulator, and up to 20 in a metal. Where both functionals give a crystal no moments and a gap of over 0.15 eV, and r²SCAN shows that the coarser mesh displaces its structure, that is corrected in the same way.", "caveats": ["Elemental Ce has several states of the f electrons in PBE0, and we haven't checked that the lowest is found. So a formation energy is less sure than usual."]}, "notes": ["Ce's 4f electrons are in the valence. Functionals often place such levels poorly, and we haven't tested PBE0 on them.", "PBE0 began from r²SCAN's result, and ran on a coarser k-mesh. Its energy is corrected to the usual mesh by the change that r²SCAN shows between the two, which in a metal leaves it uncertain by 5 to 20 meV per atom.", "Elemental Ce has several states of the f electrons in PBE0, and we haven't checked that the lowest is found. So a formation energy is less sure than usual."], "values": {"volume_Å3_per_atom": 10.02, "density_g_per_cm3": 4.85, "formation_energy_eV_per_atom": -0.587, "band_gap_eV": 0.0, "magnetic_order": "ferromagnetic", "net_spin_moment_μB_per_formula_unit": 1.0, "largest_atomic_spin_moment_μB": 0.98}, "structure": {"cell": {"a": 4.125}, "sites": [["Ce", "1a", 0, 0, 0], ["B", "6f", 0.2002, 0.5, 0.5]], "relaxed_in": "PBE0", "starting_structure": "a measured one from the Crystallography Open Database", "before_relaxation": {"space_group": "Pm-3m", "cell": {"a": 4.141}, "sites": [["Ce", "1a", 0, 0, 0], ["B", "6f", 0.2011, 0.5, 0.5]]}}, "measured": ["Measured at 298 K: a = 4.141 Å (Tanaka and Ōnuki, Acta Crystallographica B, 2002; COD 2103136). The relaxed volume is 1.1% smaller. In the measured cell, the relaxed fractional coordinates put every atom within 0.01 Å of its measured place."], "notes_on_the_results": {"notes": ["Relaxed CeB₆: space group Pm-3m, 7 atoms in the primitive cell, 10.02 Å³ per atom, 4.85 g/cm³", "Neighbours: Ce has 24 B at 3.03 Å. B has 5 B (1 at 1.65 and 4 at 1.75 Å) and 4 Ce at 3.03 Å.", "Formation energy: −0.587 eV per atom, from double hcp Ce (space group P6_3/mmc, ferromagnetic in the lowest state that our search found in PBE0; PBE0 puts this form 16 meV per atom lower than fcc Ce) and α-rhombohedral B (space group R-3m).", "Magnetism: undecided, since the states that were compared may fill their orbitals differently. The results here are for the one that ends lowest, which is ferromagnetic, with a net moment of 1.00 μB per formula unit (μ₀M = 0.165 T). That doubt is from r²SCAN's search. The moments within atomic spheres, whose radii are about 0.4 of each atom's shortest bond and so grow with it, are Ce 0.98 μB. r²SCAN searched the magnetic orders from five collinear starts, and its best with opposed spins was then relaxed in PBE0 too. In PBE0 that lies 1.5 meV per Ce above parallel spins, give or take 140 on these k-meshes, which is too little to rank them.", "The d or f electrons can settle in several states. Started with a U on them, they end 169 meV per atom lower than from the usual start, before PBE0 moves any atom, and that state is given. The U itself isn't in the result.", "r²SCAN had relaxed the crystal to 10.04 Å³ per atom.", "Band gap (PBE0): none, so it is a metal."]}, "run_times": {"this_calculation": ["r²SCAN single point, 11 runs: from 3 s (7 atoms, 500 k-points, light settings) to 46 s (7 atoms, 1,152 k-points, spin-polarised) on 4 vCPUs (AMD EPYC), summing to 3.4 min.", "r²SCAN single point, 2 runs (14 atoms, 576 k-points, spin-polarised): 16 to 28 s each on 16 vCPUs (AMD EPYC).", "r²SCAN relaxation (7 atoms, 9×9×9 k-mesh, spin-polarised, 5 steps): 17 s on 4 vCPUs (AMD EPYC).", "r²SCAN relaxation (14 atoms, 300 k-points, spin-polarised, 4 steps): 23 s on 16 vCPUs (AMD EPYC).", "PBE0 single point, 4 runs (spin-polarised): from 34 s (7 atoms, 256 k-points) to 4.2 min (14 atoms, 128 k-points) on 16 vCPUs, summing to 9.0 min.", "PBEsol+U single point, 8 runs (spin-polarised): from 2 s to 8 s (both of those: 7 atoms, 32 k-points) on 4 vCPUs (AMD EPYC), summing to 37 s.", "PBEsol+U search for the lowest filling of the orbitals, 2 runs (spin-polarised, light settings): 2 s (7 atoms, 32 k-points) and 8 s (14 atoms, 16 k-points) on 4 vCPUs (AMD EPYC).", "PBE0 relaxation, 2 runs (spin-polarised, 5 steps): 2.9 min (7 atoms, 256 k-points) and 4.3 min (14 atoms, 128 k-points) on 16 vCPUs (AMD EPYC).", "Together these used 4.9 vCPU-hours."]}}